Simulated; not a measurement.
{"formula": "LaAu12Al6", "space_group": "R-3m", "property": "relaxed structure and formation energy", "method": {"name": "r²SCAN", "program": "our DFT code", "known_error": "On alloys and other crystals with few anions or none in our tests, it missed measured formation enthalpies by 0.05 eV per atom and volumes by 1.5% on average. Its competing phases and elements may have used any of our builds. Put on one zero, their energies agreed within 0.13 meV per atom in nine of ten, but about one magnetic run in fifty ended in another state."}, "notes": ["A learned potential took the relaxation's first steps, and DFT finished it. No distortion of lower symmetry was looked for, except any that an order of spins or orbitals brings, so the crystal may be unstable against one.", "The values with spin–orbit coupling rest on a further run, with no atom moved. All the others leave it out. In our tests on six compounds, our DFT code and VASP differed by 0.01 eV per atom on average in the coupling's effect on the formation energy.", "The hull is built from a list of measured and predicted phases of these elements, in the same method. Most of those were relaxed by a learned potential and then loosely by DFT, which in a few left the potential's cell as it was.", "In our tests the cohesive energies of 22 transition metals missed by 0.4 eV per atom on average, and a compound carries its elements' errors in proportion.", "The states at the Fermi level are averaged over about 0.1 eV.", "A label such as Au1 counts that element's sites, in the structure's order.", "The formation energy is relative to double hcp La, fcc Au and fcc Al.", "Our list of phases has no other structure of this formula, so none was compared."], "structure": {"cell": {"a": 11.802, "c": 8.811}, "sites": [["La", "3a", 0, 0, 0], ["Au", "18g", 0.3809, 0, 0.5], ["Au", "18h", 0.0843, 0.9157, 0.3006], ["Al", "18h", 0.1375, 0.8625, 0.5843]], "relaxed_in": "r²SCAN", "before_relaxation": {"source": "a calculated one from the Alexandria database", "space_group": "R-3m", "cell": {"a": 11.952, "c": 8.817}, "sites": [["La", "3a", 0, 0, 0], ["Au", "18g", 0.3808, 0, 0.5], ["Au", "18h", 0.0834, 0.9166, 0.3038], ["Al", "18h", 0.1389, 0.8611, 0.584]]}}, "values": {"formation_energy_eV_per_atom": -0.392, "energy_above_hull_meV_per_atom": 73, "cohesive_energy_eV_per_atom": 3.9, "band_gap_eV": 0.0, "states_at_fermi_level_per_eV_per_atom": 0.24, "unenhanced_sommerfeld_coefficient_mJ_per_K2_per_mol_of_atoms": 0.56, "density_g_per_cm3": 12.49, "volume_Å3_per_atom": 18.64, "magnetic_order": "none", "formation_energy_with_spin_orbit_eV_per_atom": -0.408, "band_gap_with_spin_orbit_eV": 0.0, "states_at_fermi_level_with_spin_orbit_per_eV_per_atom": 0.24, "dimensions_of_bonding": 3, "is_polar": false, "nearest_neighbours_Å": {"Au–Al": 2.6, "La–Au": 3.16}, "neighbours": {"La": "6 Au at 3.16 Å", "Au1": "4 Al (2 at 2.60 and 2 at 2.67 Å) and 5 Au (3 at 2.81 and 2 at 3.09 Å)", "Au2": "4 Al (2 at 2.66, 1 at 2.73 and 1 at 2.98 Å), 5 Au (2 at 2.81, 2 at 2.98 and 1 at 3.42 Å) and 1 La at 3.16 Å", "Al": "8 Au at 2.60 to 2.98 Å"}, "shortest_distances_of_other_pairs_Å": {"Al–Al": 3.18}, "lowest_mixture_of_other_formulas": [{"formula": "Au7Al4", "space_group": "P2_1/m", "share_of_atoms": 0.651, "formation_energy_eV_per_atom": -0.349, "structure_is_from": "our own calculations"}, {"formula": "La2Au9Al3", "space_group": "C2/c", "share_of_atoms": 0.276, "formation_energy_eV_per_atom": -0.654, "structure_is_from": "Alexandria"}, {"formula": "La2Au6Al3", "space_group": "R-3c", "share_of_atoms": 0.072, "formation_energy_eV_per_atom": -0.79, "structure_is_by_analogy": true}], "energy_above_that_mixture_meV_per_atom": 73}, "notes_on_the_results": {"notes": ["No lower state came from starting with parallel spins."]}, "run_times": {"relaxation_and_ground_state": ["The learned potential PET-MAD, first guess at the structure, which DFT may not use (19 atoms): 17 s on 4 vCPUs (AMD EPYC).", "Our DFT code, r²SCAN single point, 2 runs (19 atoms): 20 s (3×3×3 k-mesh, spin-polarised) and 21 s (100 k-points, light settings) on 4 vCPUs (Intel Xeon).", "Our DFT code, r²SCAN single point, 3 runs (19 atoms): from 10 s (100 k-points, spin-polarised, light settings) to 18 s (7×7×7 k-mesh) on 16 vCPUs (Intel Xeon), summing to 43 s.", "Our DFT code, r²SCAN relaxation (19 atoms, 5×5×5 k-mesh, 6 steps): 18 s on 16 vCPUs (Intel Xeon).", "Our DFT code, r²SCAN single point with band energies (19 atoms, 175 k-points, bands at 103 k-points): 26 s on 16 vCPUs (Intel Xeon).", "Our DFT code, r²SCAN single point with density of states (19 atoms, 4×4×4 k-mesh, 8×8×8 k-mesh for the density of states): 25 s on 16 vCPUs (Intel Xeon).", "Our DFT code, r²SCAN+SOC single point with density of states (19 atoms, 4×4×4 k-mesh, 8×8×8 k-mesh for the density of states): 78 s on 16 vCPUs (Intel Xeon).", "Together these used 55 vCPU-minutes."]}}